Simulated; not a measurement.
{"formula": "CdO2", "space_group": "Pa-3", "property": "effective masses", "method": {"name": "r²SCAN without spin–orbit coupling or phonons, as the bare bands' conductivity masses, averaged over each edge's carriers at 300 K", "program": "The DFT code and BoltzTraP2 26.3.1", "known_error": "In our tests against HSE06 with spin–orbit coupling, r²SCAN's mean masses were 8% off for the electrons of 12 semiconductors and 13% off for the holes of nine, which were mostly too light."}, "notes": ["The distance to the next band is the least at one k-point, among the states within 0.1 eV of the edge.", "Coordinates of k are in the reciprocal axes of the conventional cell.", "The remaining notes are on the crystal's structure and ground state.", "The gap of an oxide of Zn, Cd, In or tetravalent Sn in r²SCAN is often half the real one."], "structure": {"cell": {"a": 5.314}, "sites": [["Cd", "4a", 0, 0, 0], ["O", "8c", 0.4193, 0.4193, 0.4193]], "relaxed_in": "r²SCAN", "starting_structure": "a calculated one from the Materials Project"}, "values": {"electron_mass_mₑ": 2.5, "electron_density_of_states_mass_mₑ": 9.4, "effective_density_of_conduction_states_at_300_K_per_cm3": 7.2e+20, "conduction_bottom_at": "near k = (0.12, 0.12, 0.12)", "distance_to_the_next_conduction_band_eV": 1.11, "hole_mass_mₑ": 1.2, "hole_density_of_states_mass_mₑ": 2.6, "effective_density_of_valence_states_at_300_K_per_cm3": 1.1e+20, "valence_top_at": "Γ", "distance_to_the_next_valence_band_eV": 0.0}, "ground_state": {"method": "r²SCAN", "program": "dft", "energy_above_hull_meV_per_atom": 177, "magnetic_order": "none"}, "notes_on_the_results": {"notes": ["The conduction band comes within 0.02 eV of its bottom at a point near k = (0.14, 0.14, 0.03) too.", "Two bands meet at the valence top, to within 5 meV."]}, "run_times": {"this_property": ["r²SCAN single point with band energies, 4 runs (12 atoms, 54 k-points): from 5 s (bands at 1 k-point) to 17 s (bands at 115 k-points) on 4 vCPUs (AMD EPYC), summing to 35 s.", "r²SCAN single point with band energies, 3 runs (12 atoms, 54 k-points): from 6 s (bands at 247 k-points) to 11 s (bands at 320 k-points) on 16 vCPUs (AMD EPYC), summing to 25 s.", "BoltzTraP2, band interpolation and Boltzmann transport (12 atoms, 6 bands, 390 irreducible k-points): 19 s on 4 vCPUs (AMD EPYC).", "Together these used 10 vCPU-minutes."]}}